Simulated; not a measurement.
{"formula": "LaCuFeO4(O2)", "space_group": "P1", "property": "band gap", "method": {"name": "HSE06, without phonons or spin–orbit coupling", "program": "dft", "known_error": "In our tests on 44 magnetic insulators of 3d metals, HSE06 missed the measured gap, mostly an edge of absorption, by 0.7 eV on average, and was usually too wide."}, "notes": ["Whether the gap is direct is judged in the zone of the magnetic cell, which is twice as large as the crystal's primitive cell and folds its bands.", "The remaining notes are on the crystal's structure and ground state.", "r²SCAN binds monovalent Cu in oxides too weakly against divalent Cu and the metal, by about 0.1 eV for each Cu atom in our test against measurement. So it makes Cu₂O unstable against CuO and Cu, though the real one is stable.", "r²SCAN+U can choose the wrong magnetic order, or give one to a crystal that really has none."], "values": {"band_gap_eV": 2.2, "gap_type": "indirect", "least_direct_gap_eV": 2.35, "sizes_of_the_largest_moments_within_atomic_spheres_μB": {"Fe": 3.82, "O": 0.33}}, "structure": {"cell": {"a": 4.101, "b": 5.106, "c": 6.505, "alpha": 77.55, "beta": 76.06, "gamma": 72.42}, "sites": [["La", "1a", 0, 0, 0], ["Cu", "1a", 0.253, 0.1519, 0.4839], ["Fe", "1a", 0.7634, 0.7306, 0.6416], ["O", "1a", 0.2009, 0.428, 0.1009], ["O", "1a", 0.2183, 0.817, 0.6407], ["O", "1a", 0.2542, 0.4716, 0.2793], ["O", "1a", 0.5972, 0.8385, 0.9168], ["O", "1a", 0.6989, 0.9769, 0.3704], ["O", "1a", 0.9053, 0.3426, 0.6747]], "relaxed_in": "r²SCAN+U (U = 2.5 eV on Fe)", "starting_structure": "a calculated one from the Alexandria database"}, "ground_state": {"method": "r²SCAN+U", "program": "dft", "energy_above_hull_meV_per_atom": 159, "band_gap_eV": 1.01, "magnetic_order": "antiferromagnetic"}, "run_times": {"this_property": ["HSE06 single point with band energies (18 atoms, 36 k-points, bands at 9 k-points, spin-polarised): 2.5 min on 16 vCPUs (AMD EPYC)."]}}